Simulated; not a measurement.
{"material": "amorphous SiO₂/largely crystalline HfO₂ with an oxide layer of Ac, at 10.9×10¹⁴ cations/cm²", "family": "thinner and thicker dipole layers between amorphous silica and largely crystalline hafnia", "design": {"dopant": "Ac", "codopant": null, "share": 50, "cations": 12}, "added_cations_1e14_per_cm2": {"Ac": 10.88}, "method": "Learned potentials made this structure. NEP89 quenched the two films, and PET-MAD relaxed them, and then, with every mass set to 25 u, melted the middle of the stack at 5000 K, held it at 3200 K for 4.5 ps, cooled it to 1400 K in 9 ps and then to 100 K, and relaxed it. r²SCAN at 500 eV (PAW, Γ point, dipole correction) then relaxed it for up to 12 steps, towards 0.12 eV/Å. Atoms tagged 0 stayed where the potentials put them, and those tagged 2 moved as one body. The undoped stacks' and crystalline oxides' values were calculated beforehand in the DFT code, with the same PAW files. A threshold shift is the vacuum step of a blank, which is the same stack with a layer of HfO₂, less this stack's. The blank's layer has as many cations as this one. What HSE06 adds to the blank is taken from a blank with eight. No cell was tested for whether bonds still join the silica to the hafnia.", "check_against_measurements": "At this dose the method failed its check. With La, Al and Y, mean shifts from the blank were 0.37 V off, where predicting no shift gives 0.29, though the three came out in the measured order. From the stack with no layer, which wasn't the check's zero, they were 0.20 V off. The measured values were interpolated or scaled from other doses, and the other elements and quantities are unchecked at this one. No measured shift was compared for Ac.", "limits": "There is no silicon channel, gate metal or fixed charge, and the layer was put at the interface by hand. The potentials have no explicit long-range electrostatics. PET-MAD's energies favour large dipoles more than r²SCAN's do, so it probably exaggerates differences between layers. The slab's free faces can set its gap. The melt's height is fixed by an assumed volume for each oxide, which the added thickness mostly repeats.", "note": "This is one small glass. Its step scatters from glass to glass by 0.6 to 1.2 V, depending on the layer, so only the mean of many is a prediction. A state's shares are as the DFT code divides it among the atoms, and another division would give other shares.", "zero_of_the_shifts": "The blank only adds HfO₂ to HfO₂, which should shift nothing, yet its vacuum step lies 0.41 ± 0.05 V from that of the stack with no layer, for an unknown cause. So the zero of these shifts is unsure by about that much, and those from the blank were mostly more negative than the measured ones.", "threshold_shift_of_all_cells_V": {"mean": -0.761, "standard_error": 0.081, "cells": 127, "mean_from_the_stack_with_no_layer": -0.349}, "r2SCAN": {"vacuum_step_hafnia_less_silica_eV": -1.589, "slab_gap_eV": 3.818, "highest_filled_state_shares": {"Si": 0.03, "O": 0.93, "Hf": 0.0, "Ac": 0.04}, "lowest_empty_state_shares": {"Si": 0.0, "O": 0.4, "Hf": 0.6, "Ac": 0.0}, "threshold_shift_V": -0.341, "largest_force_left_eV_per_angstrom": 0.168, "dopants": {"Ac": {"effective_coordination_number": 6.11, "oxygen_bond_angstrom": 2.58, "share_of_its_oxygens_on_Si": 0.55, "share_of_its_oxygens_on_Hf": 0.41}}, "Si_O_Si_bridges": 38, "oxygens_on_one_Si": 20, "O_O_bonds": 0}, "structure_from_the_learned_potentials": {"cell_angstrom": [10.5, 10.5, 32.0], "elements": "Si Si O O Si O O Si O Si Si Si O O O O Si Si O O O O Si O O O O O Si O Si O O O O O Si O Si O Si O O O O O O O O O Si O Si Si Si Si O Si O O O O O Si Si O O O O O O Si O Hf O Hf O O O O O O O O O Hf O Hf Hf O O O O O O Hf Hf O Hf Hf O O O O O O Hf Hf O Hf Hf Hf O O Hf O Hf O O Hf O Hf O O Hf Hf O Hf O O O O O O Hf O O O O Hf O Hf O O Ac O O O O O O Ac O O Ac O Ac O Ac Ac Ac O Ac O O Ac O Ac O O Ac O Ac O", "tags": "011000010001101000101101010110100101011010111000000101110001111011010101222121111121211212211212111121122221112122212222222212112221112211221111111111111111111111111111111111", "positions_angstrom": [[4.136, 7.156, 6.549], [7.787, 10.171, 12.83], [2.814, 2.781, 10.534], [8.192, 3.64, 8.867], [0.783, 10.255, 6.201], [3.46, 0.611, 9.233], [5.888, 6.121, 8.767], [4.719, 4.298, 12.716], [10.328, 5.417, 8.146], [1.398, 2.364, 6.694], [1.23, 7.497, 6.12], [9.415, 5.362, 12.791], [8.274, 9.17, 11.594], [1.045, 3.868, 6.27], [5.632, 5.312, 13.552], [9.166, 0.664, 9.066], [3.33, 0.616, 7.625], [4.938, 7.411, 9.164], [8.925, 4.811, 14.211], [4.761, 0.127, 7.086], [0.617, 2.408, 15.514], [0.64, 3.9, 18.914], [5.347, 4.935, 7.745], [3.144, 0.676, 12.054], [4.253, 4.158, 8.654], [7.664, 2.485, 11.242], [7.31, 9.97, 7.302], [1.352, 6.426, 10.045], [9.54, 8.081, 11.393], [4.71, 5.647, 6.43], [8.638, 3.476, 10.421], [0.608, 2.029, 8.075], [0.932, 1.259, 5.565], [1.109, 0.758, 10.373], [3.703, 7.352, 8.108], [3.19, 4.448, 13.142], [5.804, 9.42, 7.37], [4.739, 4.597, 11.115], [0.149, 7.482, 17.017], [8.168, 1.87, 6.92], [10.496, 1.505, 9.462], [9.794, 10.191, 6.797], [6.427, 0.49, 12.23], [7.008, 9.266, 13.946], [3.703, 5.202, 16.995], [0.265, 6.257, 5.676], [1.03, 7.616, 7.749], [5.348, 8.243, 6.302], [2.071, 10.156, 7.219], [5.714, 8.797, 8.874], [7.937, 3.423, 7.294], [10.103, 2.748, 10.452], [8.584, 0.428, 7.544], [2.704, 1.07, 10.579], [4.253, 3.44, 10.072], [2.839, 6.549, 17.339], [6.418, 3.913, 7.117], [10.377, 4.962, 6.583], [2.784, 7.264, 5.692], [4.512, 7.392, 10.706], [0.45, 8.52, 11.982], [8.734, 4.742, 11.39], [0.746, 8.602, 17.995], [0.256, 6.779, 8.914], [2.092, 1.767, 15.951], [8.933, 6.925, 12.452], [2.973, 2.084, 6.996], [9.571, 7.576, 9.811], [0.846, 8.879, 5.35], [0.532, 5.161, 12.682], [8.918, 4.305, 6.339], [6.208, 1.992, 11.634], [3.484, 0.314, 26.586], [10.104, 7.311, 25.123], [5.97, 2.062, 24.823], [8.578, 5.466, 22.551], [5.968, 5.561, 24.83], [4.471, 9.115, 20.764], [1.873, 9.35, 20.699], [6.967, 6.181, 21.831], [6.468, 6.821, 19.174], [2.381, 6.349, 18.892], [0.718, 9.06, 24.83], [9.909, 3.778, 22.949], [0.716, 5.562, 24.836], [0.294, 3.728, 20.828], [7.42, 3.637, 22.021], [2.191, 2.062, 26.215], [6.445, 1.251, 17.576], [8.732, 3.81, 26.591], [8.693, 2.067, 24.627], [1.801, 4.935, 21.334], [9.905, 0.331, 22.964], [3.446, 2.069, 24.631], [8.538, 2.551, 18.223], [10.103, 3.811, 25.12], [3.405, 1.921, 22.486], [0.544, 0.706, 19.119], [9.067, 0.8, 19.13], [8.495, 2.126, 22.616], [5.968, 9.06, 24.828], [7.329, 0.521, 22.528], [4.132, 3.781, 22.934], [3.444, 9.059, 24.634], [3.482, 3.811, 26.589], [8.69, 5.56, 24.634], [2.19, 5.56, 26.22], [3.145, 9.019, 22.444], [4.608, 7.355, 22.878], [8.586, 9.229, 22.453], [2.19, 9.06, 26.218], [0.726, 0.415, 21.255], [8.732, 0.314, 26.581], [8.731, 7.311, 26.593], [7.439, 9.06, 26.216], [9.494, 7.358, 22.756], [10.107, 0.312, 25.114], [6.291, 3.81, 26.641], [3.441, 5.56, 24.633], [7.441, 2.062, 26.211], [3.481, 7.31, 26.588], [4.856, 0.312, 25.116], [6.293, 0.313, 26.641], [1.041, 3.81, 26.647], [3.357, 5.638, 22.457], [7.439, 5.56, 26.218], [9.557, 1.986, 20.882], [5.813, 0.17, 21.2], [1.044, 0.312, 26.641], [1.041, 7.313, 26.65], [6.291, 7.312, 26.643], [1.777, 2.264, 21.212], [4.506, 5.564, 20.764], [9.537, 9.66, 20.7], [4.853, 3.811, 25.116], [8.693, 9.057, 24.633], [9.689, 8.121, 15.878], [2.09, 7.324, 22.395], [0.719, 2.063, 24.828], [4.854, 7.309, 25.117], [4.65, 0.257, 22.962], [5.64, 7.324, 20.944], [2.115, 0.271, 22.772], [4.501, 1.719, 20.797], [6.956, 4.366, 19.695], [3.088, 2.127, 14.717], [6.744, 2.003, 15.796], [9.39, 5.237, 20.697], [6.986, 0.79, 19.656], [5.316, 2.212, 10.294], [5.041, 0.004, 17.068], [5.58, 4.042, 15.843], [8.981, 0.53, 13.429], [1.865, 0.131, 15.882], [0.639, 7.228, 20.323], [6.953, 8.845, 21.38], [9.686, 4.213, 16.786], [2.664, 2.122, 17.397], [7.371, 7.536, 17.205], [2.266, 6.996, 12.027], [1.421, 2.943, 12.959], [3.588, 7.945, 17.099], [6.164, 7.412, 12.47], [1.358, 6.491, 16.473], [5.416, 2.789, 12.856], [3.134, 3.82, 19.101], [9.6, 6.556, 17.894], [4.436, 10.444, 14.256], [8.272, 10.384, 17.469], [7.338, 5.188, 16.961], [9.819, 10.49, 15.566], [4.22, 8.356, 13.368], [2.808, 9.953, 18.241], [5.549, 3.02, 18.176]]}, "structure_after_r2SCAN": {"cell_angstrom": [10.5, 10.5, 32.0], "elements": "Si Si O O Si O O Si O Si Si Si O O O O Si Si O O O O Si O O O O O Si O Si O O O O O Si O Si O Si O O O O O O O O O Si O Si Si Si Si O Si O O O O O Si Si O O O O O O Si O Hf O Hf O O O O O O O O O Hf O Hf Hf O O O O O O Hf Hf O Hf Hf O O O O O O Hf Hf O Hf Hf Hf O O Hf O Hf O O Hf O Hf O O Hf Hf O Hf O O O O O O Hf O O O O Hf O Hf O O Ac O O O O O O Ac O O Ac O Ac O Ac Ac Ac O Ac O O Ac O Ac O O Ac O Ac O", "tags": "011000010001101000101101010110100101011010111000000101110001111011010101222121111121211212211212111121122221112122212222222212112221112211221111111111111111111111111111111111", "positions_angstrom": [[4.136, 7.156, 6.549], [7.75, 10.194, 12.612], [2.761, 2.755, 10.484], [8.192, 3.64, 8.867], [0.783, 10.255, 6.201], [3.46, 0.611, 9.233], [5.888, 6.121, 8.767], [4.666, 4.258, 12.68], [10.328, 5.417, 8.146], [1.398, 2.364, 6.694], [1.23, 7.497, 6.12], [9.511, 5.346, 12.632], [8.264, 9.124, 11.448], [1.045, 3.868, 6.27], [5.605, 5.24, 13.518], [9.166, 0.664, 9.066], [3.33, 0.616, 7.625], [4.938, 7.411, 9.164], [9.038, 4.469, 13.892], [4.761, 0.127, 7.086], [0.223, 2.041, 15.403], [-0.072, 3.452, 18.522], [5.347, 4.935, 7.745], [3.091, 0.656, 12.024], [4.253, 4.158, 8.654], [7.64, 2.627, 11.268], [7.31, 9.97, 7.302], [1.364, 6.435, 10.015], [9.56, 8.078, 11.342], [4.71, 5.647, 6.43], [8.662, 3.505, 10.396], [0.608, 2.029, 8.075], [0.932, 1.259, 5.565], [1.089, 0.705, 10.333], [3.703, 7.352, 8.108], [3.2, 4.236, 13.313], [5.804, 9.42, 7.37], [4.552, 4.639, 11.111], [-0.713, 6.993, 16.639], [8.168, 1.87, 6.92], [10.495, 1.494, 9.461], [9.794, 10.191, 6.797], [6.416, 0.471, 11.961], [7.042, 9.289, 13.774], [2.706, 4.568, 16.714], [0.265, 6.257, 5.676], [1.03, 7.616, 7.749], [5.348, 8.243, 6.302], [2.071, 10.156, 7.219], [5.714, 8.797, 8.874], [7.937, 3.423, 7.294], [10.097, 2.723, 10.458], [8.584, 0.428, 7.544], [2.668, 1.065, 10.56], [4.182, 3.446, 10.062], [1.971, 6.011, 16.944], [6.418, 3.913, 7.117], [10.377, 4.962, 6.583], [2.784, 7.264, 5.692], [4.515, 7.396, 10.691], [0.447, 8.556, 11.941], [8.832, 4.869, 11.186], [-0.002, 8.278, 17.292], [0.256, 6.779, 8.914], [1.641, 1.304, 15.829], [8.999, 6.917, 12.442], [2.973, 2.084, 6.996], [9.56, 7.571, 9.76], [0.846, 8.879, 5.35], [0.621, 5.187, 12.57], [8.918, 4.305, 6.339], [6.198, 2.017, 11.54], [2.634, -0.159, 26.166], [9.254, 6.839, 24.702], [5.12, 1.59, 24.402], [7.756, 4.968, 22.118], [5.117, 5.089, 24.409], [3.689, 8.663, 20.317], [1.101, 8.864, 20.302], [6.23, 5.72, 21.264], [5.598, 6.551, 18.698], [1.619, 6.117, 18.531], [-0.132, 8.588, 24.41], [9.106, 3.297, 22.563], [-0.134, 5.09, 24.415], [-0.464, 3.247, 20.399], [6.643, 3.186, 21.601], [1.341, 1.59, 25.794], [5.807, 0.834, 17.25], [7.882, 3.338, 26.171], [7.843, 1.595, 24.206], [1.013, 4.466, 20.949], [9.114, -0.14, 22.56], [2.596, 1.596, 24.21], [7.754, 1.999, 17.766], [9.253, 3.339, 24.699], [2.618, 1.436, 22.07], [-0.207, 0.199, 18.747], [8.334, 0.288, 18.718], [7.702, 1.673, 22.168], [5.118, 8.588, 24.407], [6.536, 0.066, 22.152], [3.324, 3.307, 22.544], [2.594, 8.587, 24.213], [2.632, 3.339, 26.168], [7.84, 5.088, 24.214], [1.34, 5.088, 25.799], [2.35, 8.545, 22.001], [3.814, 6.897, 22.483], [7.789, 8.764, 22.044], [1.339, 8.588, 25.797], [-0.04, -0.067, 20.828], [7.882, -0.158, 26.161], [7.881, 6.839, 26.172], [6.589, 8.588, 25.795], [8.67, 6.884, 22.386], [9.257, -0.16, 24.694], [5.441, 3.338, 26.22], [2.591, 5.088, 24.212], [6.59, 1.59, 25.791], [2.631, 6.838, 26.167], [4.006, -0.16, 24.696], [5.443, -0.159, 26.22], [0.191, 3.338, 26.226], [2.55, 5.184, 22.037], [6.588, 5.088, 25.797], [8.8, 1.512, 20.472], [5.046, -0.302, 20.805], [0.194, -0.16, 26.22], [0.191, 6.841, 26.23], [5.44, 6.84, 26.223], [1.0, 1.796, 20.839], [3.688, 5.143, 20.374], [8.763, 9.148, 20.309], [4.003, 3.339, 24.695], [7.843, 8.585, 24.212], [8.782, 7.503, 15.473], [1.296, 6.861, 22.021], [-0.131, 1.591, 24.407], [4.003, 6.837, 24.696], [3.855, -0.228, 22.569], [4.831, 6.865, 20.494], [1.33, -0.208, 22.37], [3.714, 1.225, 20.412], [6.376, 4.117, 19.073], [2.755, 1.91, 14.787], [5.78, 1.473, 15.403], [8.655, 4.764, 20.319], [6.267, 0.265, 19.318], [5.324, 2.286, 10.198], [4.63, -0.701, 16.798], [4.693, 3.657, 15.583], [8.93, 0.57, 13.211], [1.462, -0.297, 15.501], [-0.21, 6.769, 19.927], [6.124, 8.367, 21.074], [9.061, 3.832, 16.353], [2.14, 1.386, 17.351], [6.468, 7.352, 16.694], [2.32, 7.007, 12.031], [1.182, 2.861, 13.04], [2.82, 7.283, 16.465], [6.252, 7.308, 12.408], [0.449, 5.898, 16.152], [5.364, 2.748, 12.748], [2.48, 3.285, 18.843], [8.833, 6.221, 17.715], [4.316, 10.35, 14.122], [7.598, 9.851, 17.081], [6.615, 4.811, 16.648], [9.448, 9.895, 15.286], [4.316, 8.114, 13.399], [2.235, 9.261, 17.831], [4.862, 2.575, 17.858]]}, "run_times": ["melt and quench of 2 cells with the learned potential PET-MAD, 64 runs (174 atoms): 2,699 to 5,147 s each on 4 vCPUs (AMD EPYC, Intel Xeon).", "r²SCAN relaxation, 128 runs (174 atoms): 419 to 4,135 s each on 16 vCPUs (AMD EPYC, Intel Xeon).", "a step, with no result as it stopped with an error, 8 runs: 7 to 9 s each on 16 vCPUs (AMD EPYC, Intel Xeon)."]}